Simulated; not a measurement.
{"material": "Mo3Se4", "space_group": "R-3 (148)", "method": "Plane-wave PAW DFT in our DFT code, on a perfect, fully ordered crystal, which may really be disordered, or stable only at another pressure or temperature. The main method, r²SCAN, relaxed it at 0 K within its space group, and searched its primitive cell for a lower electronic or magnetic state. Its Fermi surface is in r²SCAN, PBEsol, LAK (the meta-GGA of Lebeda, Aschebrock and Kümmel), HSE06 and r²SCAN with spin–orbit coupling, all from that structure and any moments, with no further search. Spin–orbit coupling is left out unless it's named. The interpolated bands were cut into sheets at a row of energies, for a thermal mean at 295 K, and Chambers's formula was summed over the electrons' semiclassical orbits on them, without magnetic breakdown. Except in any section on phonons, the scattering isn't calculated. Every state is assumed to have either the same mean free path λ or the same relaxation time, whose size then cancels from the weak-field Hall coefficient. The Hall tensors for assumed scattering in r²SCAN, PBEsol, LAK, HSE06 and r²SCAN with spin–orbit coupling, at 295 K, and any bands' parts of them, come instead from further runs, in which our own code summed the weak-field limit of Chambers's formula over the sheets' triangles, with no orbits. Those sheets were cut at the usual accuracy.", "definitions": "The Hall tensor R is that of E = (R B) × J, and is negative for electrons. Its mean is a third of its trace. The Hall density is 1/|eR|, from that mean, and counts the carriers only for a single round pocket. ρλ is the resistivity times an equal path, and its mean is that of the mean conductivity. The Hall mobility is the size of the mean R over the mean resistivity, so in an anisotropic metal it mixes directions. It's left out where the anisotropy is extreme, or puts it above the mobility for every choice of axes. The ballistic conductance is per area of the named plane. x lies along a, y in the plane of a and b, and z at right angles to both.", "tests": "Our tests, as shares of a Hall tensor's largest component (or of 0.5e-10 m³/C, if that is more), for assumed scattering: in the main method, finer meshes and sheets moved about 4,000 metals' tensors at 0 K by a median 0.3%, about one in 100 by over 10%, and the worst by 56%. Our own sum over the triangles stands in for the orbits where the usual sheets failed, where ρλ differs over tenfold between directions, or where the tensors at 0 and 295 K lie very far apart. In PBEsol, VASP with BoltzTraP2 repeated 131 cells of up to 8 atoms within a median 2.5% for equal paths and 5% for equal times, though a tenth were over about 20% off, and the worst 73%. The finer settings moved the mean transverse magnetoresistance at 100 T nm by a median 0.3% of itself and up to 20%, where it's over 0.001%. HSE06's k-mesh is twice as coarse as the others', and neither it nor the phonons' meshes were tested.", "lab_check": "Our Hall coefficients missed their lab check, which was fixed beforehand for equal paths. In 15 nonmagnetic compounds at room temperature, two of them silicides and none an aluminide, the main method's differed from the measured ones by a median 59%, with one sign wrong, and 5 of 14 elements' signs were wrong too. For equal times the compounds' differed by 57%, with no sign wrong. With the phonons' own scattering they differed by 39%, with no sign wrong, in the 14 that gave a value. Most of the measurements are of films or were read off figures, and three doubtful ones were left out. Other studies of three of our worst misses, which we looked for only afterwards, differ from those used by up to tenfold and lie nearer to ours, so these figures may overstate our errors up to twofold.", "series": ["Crystals in R-3 with 6 Mo and 2+6 X in the primitive cell: Hall coefficients"], "doubts": ["Some of these results are doubtful; see the notes after them."], "with_the_phonons'_scattering": "Its phonons weren't calculated, so its stability is unchecked too.", "Hall_coefficient_at_295_K_for_assumed_scattering_1e-10_m3_C": {"r²SCAN": {"equal_mean_free_paths": {"field along a": 9.74, "field along c": 20.2, "mean": 13.2}, "equal_relaxation_times": {"field along a": 17.5, "field along c": 34.2, "mean": 23.1}}, "PBEsol": {"equal_mean_free_paths": {"field along a": 6.48, "field along c": 10.0, "mean": 7.66}, "equal_relaxation_times": {"field along a": 9.61, "field along c": 18.2, "mean": 12.5}}, "LAK": {"equal_mean_free_paths": {"field along a": 11.3, "field along c": 29.5, "mean": 17.4}, "equal_relaxation_times": {"field along a": 25.0, "field along c": 46.1, "mean": 32.0}}, "HSE06": {"equal_mean_free_paths": {"field along a": 2.55, "field along c": 74.4, "mean": 26.5}, "equal_relaxation_times": {"field along a": 8.22, "field along c": 78.2, "mean": 31.5}}, "r²SCAN with spin–orbit coupling": {"equal_mean_free_paths": {"field along a": 15.6, "field along c": 32.5, "mean": 21.2}, "equal_relaxation_times": {"field along a": 23.4, "field along c": 38.9, "mean": 28.5}}}, "its_mean_for_equal_paths": {"sign": "All 5 methods with a value have it positive, though they share that assumption.", "range_across_methods_1e-10_m3_C": 18.8, "as_percent_of_their_mean_size": 110.0}, "from_that_mean": {"r²SCAN": {"sign": "as of holes", "Hall_density_1e22_per_cm3": 0.472, "Hall_density_per_atom": 0.104, "Hall_mobility_for_each_nm_of_path_cm2_V_s": 1.8}, "PBEsol": {"sign": "as of holes", "Hall_density_1e22_per_cm3": 0.815, "Hall_density_per_atom": 0.18, "Hall_mobility_for_each_nm_of_path_cm2_V_s": 1.22}, "LAK": {"sign": "as of holes", "Hall_density_1e22_per_cm3": 0.359, "Hall_density_per_atom": 0.0794, "Hall_mobility_for_each_nm_of_path_cm2_V_s": 2.2}, "HSE06": {"sign": "as of holes", "Hall_density_1e22_per_cm3": 0.236, "Hall_density_per_atom": 0.0521, "Hall_mobility_for_each_nm_of_path_cm2_V_s": 2.09}, "r²SCAN with spin–orbit coupling": {"sign": "as of holes", "Hall_density_1e22_per_cm3": 0.294, "Hall_density_per_atom": 0.0651, "Hall_mobility_for_each_nm_of_path_cm2_V_s": 2.29}}, "by_band_in_r²SCAN_for_equal_paths": {"about": "The bands near the Fermi level, upwards in energy, but for those with next to no part. Two that a screw axis sticks together on a face of the zone count as one.", "bands": [{"percent_of_the_conductivity": 0.0, "part_of_the_mean_Hall_coefficient_1e-10_m3_C": 0.011}, {"percent_of_the_conductivity": 0.6, "part_of_the_mean_Hall_coefficient_1e-10_m3_C": 0.741}, {"percent_of_the_conductivity": 55.1, "part_of_the_mean_Hall_coefficient_1e-10_m3_C": 47.3}, {"percent_of_the_conductivity": 43.0, "part_of_the_mean_Hall_coefficient_1e-10_m3_C": -33.7}, {"percent_of_the_conductivity": 1.2, "part_of_the_mean_Hall_coefficient_1e-10_m3_C": -1.15}]}, "magnetoresistance": {"about": "The rise of the resistivity in a field, in % and to no finer than 0.001, for equal paths. It depends only on the field times the path. A mean is over fields and currents along x, y and z. These values have no lab check.", "transverse_mean": {"r²SCAN": {"100 T nm": 4.7, "1000 T nm": 120.0}, "PBEsol": {"100 T nm": 4.3, "1000 T nm": 110.0}, "LAK": {"100 T nm": 4.9, "1000 T nm": 120.0}, "HSE06": {"100 T nm": 8.3, "1000 T nm": 170.0}, "r²SCAN with spin–orbit coupling": {"100 T nm": 3.7, "1000 T nm": 110.0}}, "longitudinal_mean": {"r²SCAN": {"100 T nm": 3.1, "1000 T nm": 53.0}, "PBEsol": {"100 T nm": 2.7, "1000 T nm": 47.0}, "LAK": {"100 T nm": 3.2, "1000 T nm": 56.0}, "HSE06": {"100 T nm": 5.6, "1000 T nm": 90.0}, "r²SCAN with spin–orbit coupling": {"100 T nm": 2.0, "1000 T nm": 42.0}}, "in_r²SCAN_at_100_T_nm": {"field along x": {"current along x": 2.6, "current along y": 4.2, "current along z": 4.2}, "field along y": {"current along x": 4.3, "current along y": 2.5, "current along z": 4.2}, "field along z": {"current along x": 5.8, "current along y": 5.8, "current along z": 4.0}}}, "Fermi_surface": {"r²SCAN": {"rho_lambda_1e-16_ohm_m2": {"along a": 64.9, "along c": 100.0, "mean": 73.6}, "mean_speed_1e5_m_s": 1.61, "ballistic_conductance_1e15_S_m2": {"(0001)": 0.0838, "(10-10)": 0.111, "(11-20)": 0.11, "(10-11)": 0.0992}}, "PBEsol": {"rho_lambda_1e-16_ohm_m2": {"along a": 55.9, "along c": 82.3, "mean": 62.6}, "mean_speed_1e5_m_s": 1.48, "ballistic_conductance_1e15_S_m2": {"(0001)": 0.1, "(10-10)": 0.129, "(11-20)": 0.128, "(10-11)": 0.117}}, "LAK": {"rho_lambda_1e-16_ohm_m2": {"along a": 70.0, "along c": 105.0, "mean": 78.8}, "mean_speed_1e5_m_s": 1.64, "ballistic_conductance_1e15_S_m2": {"(0001)": 0.0795, "(10-10)": 0.103, "(11-20)": 0.102, "(10-11)": 0.0925}}, "HSE06": {"rho_lambda_1e-16_ohm_m2": {"along a": 107.0, "along c": 198.0, "mean": 127.0}, "mean_speed_1e5_m_s": 2.22, "ballistic_conductance_1e15_S_m2": {"(0001)": 0.047, "(10-10)": 0.0665, "(11-20)": 0.0656, "(10-11)": 0.0563}}, "r²SCAN with spin–orbit coupling": {"rho_lambda_1e-16_ohm_m2": {"along a": 82.9, "along c": 121.0, "mean": 92.5}, "mean_speed_1e5_m_s": 1.35, "ballistic_conductance_1e15_S_m2": {"(0001)": 0.0677, "(10-10)": 0.0868, "(11-20)": 0.0863, "(10-11)": 0.0793}}}, "at_0_K": {"Hall_coefficient_1e-10_m3_C": {"r²SCAN": {"equal_mean_free_paths": {"field along a": 17.4, "field along c": 5.74, "mean": 13.5}, "equal_relaxation_times": {"field along a": 118.0, "field along c": 67.8, "mean": 101.0}}, "PBEsol": {"equal_mean_free_paths": {"field along a": 1.0, "field along c": -1.95, "mean": 0.018}, "equal_relaxation_times": {"field along a": 42.0, "field along c": 40.3, "mean": 41.4}}, "LAK": {"equal_mean_free_paths": {"field along a": 21.6, "field along c": 12.0, "mean": 18.4}, "equal_relaxation_times": {"field along a": 187.0, "field along c": 88.8, "mean": 154.0}}, "HSE06": {"equal_mean_free_paths": {"field along a": -378.0, "field along c": -116.0, "mean": -290.0}, "equal_relaxation_times": {"field along a": -572.0, "field along c": -116.0, "mean": -420.0}}, "r²SCAN with spin–orbit coupling": {"equal_mean_free_paths": {"field along a": -86.1, "field along c": 111.0, "mean": -20.5}, "equal_relaxation_times": {"field along a": 138.0, "field along c": 261.0, "mean": 179.0}}}, "largest_change_of_a_component_with_finer_meshes_and_sheets_in_r²SCAN": {"equal_mean_free_paths": {"1e-10_m3_C": 0.13, "percent_of_the_largest_component": 0.7}, "equal_relaxation_times": {"1e-10_m3_C": 0.084, "percent_of_the_largest_component": 0.1}}}, "copper_calculated_likewise": {"Hall_coefficient_at_295_K_1e-10_m3_C": {"with_the_phonons'_scattering": {"r²SCAN": -0.399, "PBEsol": -0.389, "RPBE": -0.477}, "equal_mean_free_paths": {"r²SCAN": -0.357, "PBEsol": -0.358, "LAK": -0.35, "HSE06": -0.375}, "equal_relaxation_times": {"r²SCAN": -0.452, "PBEsol": -0.453, "LAK": -0.444, "HSE06": -0.472}}, "transverse_magnetoresistance_at_100_T_nm_percent": {"r²SCAN": 0.027, "PBEsol": 0.027, "LAK": 0.027, "HSE06": 0.028}}, "structure_in_r²SCAN": {"conventional_cell": {"lengths_A": [9.7222, 9.7222, 11.3423], "angles_deg": [90.0, 90.0, 120.0]}, "primitive_vectors_A": [[4.8611, 2.8066, 3.7808], [-4.8611, 2.8066, 3.7808], [0.0, -5.6131, 3.7808]], "fractional_sites": [["Mo", 0.4136, 0.5478, 0.2343], ["Mo", 0.2343, 0.4136, 0.5478], ["Mo", 0.5478, 0.2343, 0.4136], ["Mo", 0.5864, 0.4522, 0.7657], ["Mo", 0.7657, 0.5864, 0.4522], ["Mo", 0.4522, 0.7657, 0.5864], ["Se", 0.2198, 0.2198, 0.2198], ["Se", 0.7802, 0.7802, 0.7802], ["Se", 0.2614, 0.613, 0.8748], ["Se", 0.8748, 0.2614, 0.613], ["Se", 0.613, 0.8748, 0.2614], ["Se", 0.7386, 0.387, 0.1252], ["Se", 0.1252, 0.7386, 0.387], ["Se", 0.387, 0.1252, 0.7386]]}, "notes_on_the_results": {"doubts": ["In HSE06 the program found a gap on its coarse mesh, and warned that it may be false.", "In HSE06 the program warned of a possible lower state, with a gap or unpaired spins, though true metals can get that warning too. None was searched for.", "In r²SCAN its bands' parts of the mean Hall coefficient for equal paths nearly cancel, so unequal scattering could change even its sign."]}, "run_times": ["r²SCAN relaxation of the crystal, with a search for lower electronic states, in our DFT code (14 atoms): 193 s on 32 vCPUs (AMD EPYC).", "r²SCAN Fermi sheets at 295 K, with their orbits in a magnetic field, in our DFT code (14 atoms): 379 s on 16 vCPUs (Intel Xeon).", "r²SCAN Fermi sheets at 0 K, with their orbits in a magnetic field, in our DFT code, 2 runs (14 atoms): 33 to 95 s each on 16 vCPUs (AMD EPYC, Intel Xeon).", "PBEsol Fermi sheets at 295 K, with their orbits in a magnetic field, in our DFT code (14 atoms): 159 s on 16 vCPUs (AMD EPYC).", "PBEsol Fermi sheets at 0 K, with their orbits in a magnetic field, in our DFT code (14 atoms): 35 s on 16 vCPUs (Intel Xeon).", "LAK Fermi sheets at 295 K, with their orbits in a magnetic field, in our DFT code (14 atoms): 138 s on 16 vCPUs (AMD EPYC).", "LAK Fermi sheets at 0 K, with their orbits in a magnetic field, in our DFT code (14 atoms): 61 s on 16 vCPUs (AMD EPYC 9755).", "HSE06 Fermi sheets at 295 K, with their orbits in a magnetic field, in our DFT code (14 atoms): 160 s on 16 vCPUs (Intel Xeon).", "HSE06 Fermi sheets at 0 K, with their orbits in a magnetic field, in our DFT code (14 atoms): 84 s on 16 vCPUs (Intel Xeon).", "r²SCAN with spin–orbit coupling Fermi sheets at 295 K, with their orbits in a magnetic field, in our DFT code (14 atoms): 426 s on 16 vCPUs (Intel Xeon).", "r²SCAN with spin–orbit coupling Fermi sheets at 0 K, with their orbits in a magnetic field, in our DFT code (14 atoms): 124 s on 16 vCPUs (Intel Xeon).", "r²SCAN Fermi sheets at 295 K, for the sum over their triangles, in our DFT code (14 atoms): 247 s on 16 vCPUs (Intel Xeon).", "PBEsol Fermi sheets at 295 K, for the sum over their triangles, in our DFT code (14 atoms): 227 s on 16 vCPUs (AMD EPYC).", "LAK Fermi sheets at 295 K, for the sum over their triangles, in our DFT code (14 atoms): 336 s on 16 vCPUs (Intel Xeon).", "HSE06 Fermi sheets at 295 K, for the sum over their triangles, in our DFT code (14 atoms): 506 s on 16 vCPUs (Intel Xeon).", "r²SCAN with spin–orbit coupling Fermi sheets at 295 K, for the sum over their triangles, in our DFT code (14 atoms): 548 s on 16 vCPUs (AMD EPYC)."]}